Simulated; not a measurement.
{"what": "The passage of one Na atom through monolayer 1T-ZrS₂ with one S vacancy in the upper face.", "series": ["Metals through monolayer 1T-ZrS₂ with one S vacancy in the upper face (the metal changes)", "Na through openings in monolayer 1T-ZrS₂ (the opening changes)", "Na through sheets with one chalcogen vacancy in the upper face (the sheet changes)"], "method": "Plane-wave PAW DFT in our DFT code, with a smooth cutoff about 330 eV, Gaussian smearing of 0.01 eV, a dipole correction and a search for lower electronic states at each minimum and top. Structures, and every value that names no other method, are from r²SCAN+rVV10 on Γ alone, at its own lattice constant. The values of HSE06+rVV10, rev-vdW-DF2, RPBE are single points at those structures, and not their own minima or saddles. HSE06's rVV10 has our DFT code's own fitted damping. RPBE has no dispersion. Each value under energies includes the change that r²SCAN+rVV10 gave on a Γ-centred 3×3 k-mesh. The periodic cell is neutral, with one guest, and the sheet free-standing, with no substrate, metal film or field. Energies are static, with no zero-point or thermal terms, and with collinear spin and no spin–orbit coupling.", "search": "The learned potential PET-MAD-S 1.6 proposed the structures: it dropped the atom on up to ten spots of each face (or of one, where they're alike) and put it at 16 random places in the sheet, all within 2.7 Å of the defect's middle, and relaxed 15 ways through, of which 2 had their minima relaxed in DFT. The minima and tops given here were then relaxed in r²SCAN+rVV10, with every atom free and the cell fixed, the tops by a climbing elastic band. The atom was also dropped into the widest channel in r²SCAN+rVV10 itself. The path is the lowest over all those hops, which may be joined through copies by symmetry. Hops that looked far lower than the highest weren't climbed. No path was tried on which the atom stays behind in place of one of the sheet's, so a lower route may exist. The landings and the path were chosen on the coarser k-mesh. In choosing the deepest minimum, two more within 0.15 eV of the lowest were also compared on the finer one.", "lab_check": "The barriers are unchecked, as we found no measured one for a metal's passage through a known opening. Against related measurements, mostly on supported sheets or bulk crystals, r²SCAN+rVV10 missed two of our marks. Taking a top under the free atom's energy plus 0.3 eV as passable, it gave 4 of 5 reported outcomes (3 of them inferred with DFT's help), but not the only one that was blocked, Au at bilayer silica. For K on graphene it gave a binding 46% (0.46 eV) stronger, and a height just over 7% lower, than those on graphite, against marks of 25% and 7%. It met our marks on 6 bond lengths in graphene's holes (1.2% off on average; 4 are EXAFS fits of N-doped carbon powders) and on adatoms' sites and magnetism (5 of 6 right, but not Co's site).", "known_errors": "The search can miss a lower path or minimum. A second one, with other random starts and twice the effort, moved 5 of 58 random cases' barriers by over 0.1 eV: one down by 0.4 eV (53%), and four up by 8 to 14%. Another learned potential led DFT to a barrier over 0.1 eV lower in 2 of 27 (by 4 to 5%), and to such a deeper minimum in 1 of 28 (by 7% of its binding). Cells about twice as large moved 10 barriers by 0.05 eV on average (1.5% of their mean, but 45% of the smallest), and their binding energies by up to 7%, though the cases that depend most on the k-mesh weren't among them. In 4 cases VASP, on the same structures, differed by up to 0.02 eV in the barrier (at most 8%) and up to 0.13 eV in the binding energy (29% of that one).", "definitions": "A minimum counts if the guest has pulled none of the sheet's atoms from its place and lies within 3.5 Å of the defect's axis, or else only where no other was found. A landing is the lowest such one that an atom dropped from that side relaxed into, which can lie within the sheet, or at which the proposed paths stopped at over 1.9 Å from the middle on that side, if the way from there has the same top. A barrier is the path's top over that landing, so it leaves out the energy to get away again afterwards. The binding energy is the free atom's and the empty sheet's, less that of the deepest minimum that counts, which needn't lie on the path. A height is over the sheet's middle plane, as that lies about the atom. The solid metal is bcc Na.", "empty_sheet": {"cell": "Zr16S31", "unstrained_lattice_constant_A": 3.678, "faces_are_alike": false, "widest_straight_channel_radius_to_the_nuclei_A": 2.06, "cell_moment_muB": {"r²SCAN+rVV10": 0.0, "HSE06+rVV10": 0.0, "rev-vdW-DF2": 0.0, "RPBE": 0.0}, "highest_filled_and_lowest_empty_level_from_the_upper_vacuum_eV": {"r²SCAN+rVV10": [-5.3, -5.15], "HSE06+rVV10": [-5.33, -5.0]}, "about": "This is the lowest form that was found from starts near the plain cut. One whose atoms have hopped to other sites could be lower.", "largest_move_as_the_opening_relaxed_A": 0.44}, "free_atom_moment_muB": {"r²SCAN+rVV10": 1.0, "HSE06+rVV10": 1.0, "rev-vdW-DF2": 1.0, "RPBE": 1.0}, "outcome": "A trap lies on the path, out of which the atom has to climb about 3.1 eV in r²SCAN+rVV10, more than the barrier from above.", "energies": {"barrier_from_above_eV": {"r²SCAN+rVV10": 2.88, "HSE06+rVV10": 2.73, "rev-vdW-DF2": 2.69, "RPBE": 2.62}, "barrier_from_below_eV": {"r²SCAN+rVV10": 3.19, "HSE06+rVV10": 3.0, "rev-vdW-DF2": 3.01, "RPBE": 2.96}, "binding_energy_eV": {"r²SCAN+rVV10": 2.43, "HSE06+rVV10": 2.27, "rev-vdW-DF2": 2.26, "RPBE": 2.06}, "top_over_the_free_atom_eV": {"r²SCAN+rVV10": 0.76, "HSE06+rVV10": 0.74, "rev-vdW-DF2": 0.74, "RPBE": 0.9}, "deepest_minimum_over_the_solid_metal_eV": {"r²SCAN+rVV10": -1.3}, "top_over_the_solid_metal_eV": {"r²SCAN+rVV10": 1.9}, "deepest_minimum_over_an_adatom_on_the_perfect_sheet_eV": {"r²SCAN+rVV10": 0.19, "HSE06+rVV10": 0.18, "rev-vdW-DF2": 0.18, "RPBE": 0.19}, "top_over_an_adatom_on_the_perfect_sheet_eV": {"r²SCAN+rVV10": 3.38, "HSE06+rVV10": 3.18, "rev-vdW-DF2": 3.19, "RPBE": 3.15}}, "agreement": {"barrier_from_above": "The 4 functionals span 0.26 eV (9% of r²SCAN+rVV10's value), and agree on the sign.", "binding_energy": "The 4 functionals span 0.37 eV (15% of r²SCAN+rVV10's value), and agree on the sign.", "top_over_the_free_atom": "The 4 functionals span 0.16 eV (21% of r²SCAN+rVV10's value), and agree on the sign."}, "landing_from_above": {"height_A": 3.03, "nearest_neighbours_A": {"S": [2.73, 2.73]}, "guest_hirshfeld_moment_muB": 0.03, "guest_bader_charge_e": 0.9, "largest_move_of_a_sheet_atom_A": 0.12, "cell_moment_muB": {"r²SCAN+rVV10": 1.0, "HSE06+rVV10": 1.0, "rev-vdW-DF2": 1.0, "RPBE": 1.0}, "highest_filled_and_lowest_empty_level_from_the_upper_vacuum_eV": {"r²SCAN+rVV10": [-4.5, -4.41], "HSE06+rVV10": [-4.55, -4.28]}}, "landing_from_below": {"height_A": -3.16, "nearest_neighbours_A": {"S": [2.74, 2.74, 2.75]}, "guest_hirshfeld_moment_muB": 0.0, "guest_bader_charge_e": 0.9, "largest_move_of_a_sheet_atom_A": 0.09, "cell_moment_muB": {"r²SCAN+rVV10": 1.0, "HSE06+rVV10": 1.0, "rev-vdW-DF2": 1.0, "RPBE": 1.0}, "about_the_moments": "On the finer k-mesh r²SCAN+rVV10 gives the cell 1.22 μB, so these moments, and the splitting of any levels, come partly from the coarser one.", "highest_filled_and_lowest_empty_level_from_the_upper_vacuum_eV": {"r²SCAN+rVV10": [-5.28, -5.19], "HSE06+rVV10": [-5.32, -5.04]}}, "top_of_the_path": {"height_A": 1.5, "nearest_neighbours_A": {"S": [2.79, 2.85, 2.85], "Zr": [3.27, 3.45, 3.59]}, "guest_hirshfeld_moment_muB": 0.0, "guest_bader_charge_e": 0.87, "sheet_bonds_opened": ["S–Zr from 2.54 to 3.92 Å", "S–Zr from 2.54 to 4.94 Å"], "sheet_bonds_made": ["S–Zr from 4.32 to 2.43 Å"], "largest_move_of_a_sheet_atom_A": 2.67, "cell_moment_muB": {"r²SCAN+rVV10": 1.0, "HSE06+rVV10": 1.0, "rev-vdW-DF2": 1.0, "RPBE": 1.0}, "highest_filled_and_lowest_empty_level_from_the_upper_vacuum_eV": {"r²SCAN+rVV10": [-4.81, -4.59], "HSE06+rVV10": [-4.89, -4.45]}, "energy_of_bending_the_sheet_alone_eV": 3.07}, "lower_minimum_away_from_the_opening": {"under_the_deepest_that_counts_eV": 0.09, "height_A": 3.32, "from_the_axis_A": 4.23, "nearest_neighbours_A": {"S": [2.71, 2.74, 2.75]}}, "path": {"about": "From above to below, in r²SCAN+rVV10, without the finer mesh. Energies count from the landing from above, and the images' include the smearing's entropy.", "steps": [{"minimum_eV": 0.0, "height_A": 3.03, "nearest_neighbours_A": {"S": [2.73, 2.73]}}, {"hop": "climbed", "top_eV": 2.81, "images_height_A": [3.03, 2.99, 2.88, 3.19, 2.99, 2.14, 1.5, 0.78, 0.3], "images_eV": [0.0, 0.15, 1.07, -0.26, 1.16, 2.57, 2.81, 2.64, 2.48], "images_cell_moment_muB": [1.0, 1.0, 1.0, 1.0, 1.0, 1.0, 1.0, 1.0, 1.0], "its_dips_relaxed": [{"minimum_eV": -0.3, "height_A": 3.2, "nearest_neighbours_A": {"S": [2.71, 2.77, 2.81]}}]}, {"minimum_eV": 2.48, "height_A": 0.3, "nearest_neighbours_A": {"S": [2.69, 2.69, 2.7], "Zr": [3.12, 3.53, 3.54]}}, {"hop": "climbed", "top_eV": 2.6, "images_height_A": [0.3, -0.79, -2.07, -2.98, -3.33, -3.36, -3.33, -3.39, -3.16], "images_eV": [2.48, 2.6, 2.23, 1.85, 1.84, 0.66, -0.12, -0.14, -0.31], "images_cell_moment_muB": [1.0, 1.0, 1.0, 1.0, 1.0, 1.0, 1.0, 1.0, 1.0]}, {"minimum_eV": -0.31, "height_A": -3.16, "nearest_neighbours_A": {"S": [2.74, 2.74, 2.75]}}], "crosses_this_far_from_the_axis_A": 1.4, "higher_paths_tops_eV": [3.81]}, "structures": {"about": "Cartesian positions in Å, from r²SCAN+rVV10, of the guest and of 24 of the sheet's atoms about its way.", "cell": [[14.714, 0.0, 0.0], [-7.357, 12.742, 0.0], [0.0, 0.0, 17.0]], "empty": ["Zr -2.12 1.22 -0.30", "S -1.79 -1.03 -1.42", "Zr -3.71 4.32 0.07", "S -1.84 3.08 1.37", "S -3.85 2.22 -1.59", "Zr 0.00 -2.44 -0.30", "S 1.75 -3.13 1.37", "S 0.00 -4.44 -1.59", "Zr 2.12 1.22 -0.30", "S 3.59 0.05 1.37", "S 1.79 -1.03 -1.42", "Zr 0.00 4.25 0.01", "S 1.84 3.08 1.37", "S 0.00 2.06 -1.42", "S -1.85 5.32 -1.41", "Zr 3.68 -2.12 0.01", "Zr 3.71 4.32 0.07", "S 3.85 2.22 -1.59", "S 1.85 5.32 -1.41", "Zr -5.59 1.06 0.07", "S -3.59 0.05 1.37", "S -5.53 -1.05 -1.41", "Zr -3.68 -2.12 0.01", "S -1.75 -3.13 1.37"], "landing_from_above": ["Na 0.00 1.66 2.86", "Zr -2.07 1.17 -0.38", "S -1.81 -1.06 -1.50", "Zr -3.73 4.30 0.07", "S -1.78 3.06 1.35", "S -3.86 2.22 -1.56", "Zr 0.00 -2.39 -0.31", "S 1.75 -3.09 1.38", "S 0.00 -4.44 -1.52", "Zr 2.07 1.17 -0.38", "S 3.52 0.04 1.37", "S 1.81 -1.06 -1.50", "Zr 0.00 4.31 -0.09", "S 1.79 3.06 1.34", "S 0.00 2.09 -1.52", "S -1.90 5.32 -1.43", "Zr 3.69 -2.13 0.00", "Zr 3.73 4.29 0.07", "S 3.86 2.22 -1.56", "S 1.89 5.31 -1.44", "Zr -5.58 1.07 0.10", "S -3.52 0.04 1.37", "S -5.53 -1.03 -1.40", "Zr -3.69 -2.13 0.00", "S -1.75 -3.09 1.38"], "landing_from_below": ["Na 0.00 0.01 -3.23", "Zr -2.14 1.23 -0.21", "S -1.78 -1.03 -1.42", "Zr -3.72 4.32 0.07", "S -1.82 3.11 1.40", "S -3.82 2.21 -1.56", "Zr 0.01 -2.46 -0.22", "S 1.78 -3.13 1.39", "S 0.00 -4.41 -1.57", "Zr 2.14 1.22 -0.22", "S 3.60 0.02 1.40", "S 1.78 -1.03 -1.42", "Zr 0.00 4.30 0.01", "S 1.82 3.11 1.39", "S 0.00 2.05 -1.41", "S -1.86 5.30 -1.43", "Zr 3.72 -2.14 0.01", "Zr 3.72 4.32 0.07", "S 3.82 2.21 -1.57", "S 1.85 5.30 -1.43", "Zr -5.61 1.06 0.07", "S -3.60 0.02 1.41", "S -5.52 -1.04 -1.43", "Zr -3.72 -2.14 0.01", "S -1.78 -3.14 1.39"], "top_of_the_path": ["Na -0.20 1.07 1.46", "Zr -3.49 2.02 1.85", "S -1.60 -0.63 -0.35", "Zr -3.55 4.38 -0.08", "S -1.56 3.50 1.63", "S -3.53 1.94 -0.66", "Zr 0.03 -2.42 -0.22", "S 1.86 -3.12 1.31", "S -0.02 -4.41 -1.60", "Zr 2.11 1.21 -0.85", "S 3.47 0.08 1.01", "S 1.74 -1.17 -1.68", "Zr 0.08 4.18 -0.29", "S 1.91 2.95 1.05", "S 0.00 2.14 -1.65", "S -1.84 5.33 -1.61", "Zr 3.70 -2.15 -0.26", "Zr 3.77 4.29 -0.20", "S 3.97 2.24 -1.92", "S 1.91 5.38 -1.61", "Zr -5.67 0.92 0.18", "S -4.16 -0.30 2.05", "S -5.37 -1.12 -1.30", "Zr -3.59 -2.11 0.30", "S -1.69 -3.37 1.52"]}, "run_times": ["relaxation with r²SCAN+rVV10 in our DFT code (3 atoms): 7 s on 8 vCPUs (AMD EPYC).", "starting structures, relaxed by the learned potential PET-MAD-S 1.6 (47 atoms): 32 s on 4 vCPUs (AMD EPYC).", "r²SCAN+rVV10 relaxations in our DFT code, with searches for lower electronic states, 26 runs (47 to 48 atoms): 45 to 187 s each on 16 vCPUs (AMD EPYC).", "a search for resting places and paths, by the learned potential PET-MAD-S 1.6 (48 atoms): 245 s on 8 vCPUs (AMD EPYC).", "r²SCAN+rVV10 climbing elastic band in our DFT code, with a search for lower electronic states at its top, 3 runs (48 atoms): 418 to 766 s each on 16 vCPUs (AMD EPYC).", "single points in our DFT code, with searches for lower electronic states, by r²SCAN+rVV10, rev-vdW-DF2, RPBE, 7 runs (1 to 48 atoms): 23 to 755 s each on 16 vCPUs (AMD EPYC, AMD EPYC 9755, Intel Xeon 6975P-C).", "HSE06+rVV10 single point in our DFT code, started from r²SCAN+rVV10's, with searches for lower electronic states, 5 runs (1 to 48 atoms): 13 to 49 s each on one H200.", "single points in our DFT code, with searches for lower electronic states, by r²SCAN+rVV10 (47 atoms): 149 s on 16 vCPUs (AMD EPYC).", "r²SCAN+rVV10 relaxation of the solid metal in our DFT code (1 atoms): 6 s on 8 vCPUs (AMD EPYC)."]}